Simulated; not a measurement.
{"material": "amorphous Y₀.₉Ga₀.₁O₁.₅ on Si", "family": "amorphous insulators on silicon, germanium and other cubic channels", "design": {"channel": "Si", "host": "Y", "guest": "Ga", "share": 0.1, "nitrogen": 0}, "what": "one periodic stack of amorphous Y₀.₉Ga₀.₁O₁.₅ and Si(001), with two interfaces", "formula": "Ga4Y40O82Si88", "method": "A stack is periodic, with two abrupt interfaces on Si(001), and has no native oxide, interlayer, hydrogen or fixed charge. The insulator has just enough extra anions to take the electrons of the faces' cut bonds. The insulator was melted and quenched between the faces by the learned potential PET-MAD, with every mass set to 25 u, under restraints that keep the channel whole, its back bonds free of anions, the anions apart and the film unpolarised. Then r²SCAN relaxed it for up to about eight steps at one k-point, with the channel's inner planes held, and lined up the two sides by the potentials at their atoms. The insulator's edges are medians over 6 cells of the glass alone, which PET-MAD quenched and r²SCAN relaxed. They are from PBE0 with 1/ε∞ of exact exchange, in one snapshot of PET-MAD's zero-point and 300 K vibrations. The channel's edges are HSE06's at r²SCAN's lattice, with the valence edge raised as spin–orbit coupling raises r²SCAN's. The code is our DFT code, but for the channel's lattice and spin–orbit shift and the glass's ε∞, which are VASP's.", "check_against_measurements": {"summary": "This method failed its check, against internal photoemission from one group on 12 channels and photoemission from seven groups on silicon. Between channels, a change in the insulator's conduction edge over the channel's valence edge was 0.68 eV off (root mean square), where 0.5 was allowed and predicting no change gives 0.70. A change of insulator was 0.69 eV off for electrons, against 0.64, and 0.87 for holes, against 0.92. Without silica, both were about twice as far off as predicting no change. Against internal photoemission, the conduction edges of insulators other than silica lay 0.5 eV too low on silicon, on average, and 0.5 eV too high on germanium. Barriers for holes were 0.7 eV too high on average, and Al₂O₃'s and HfO₂'s on silicon 0.9 to 2.3 eV too high. Nine of the alloy channels weren't compared, SiGe among them. The channel's gap, which the barrier for electrons subtracts, is unchecked, as are the density, the permittivity and the bonds.", "properties": {}}, "caveats": ["The potential feels no long-range field, and it sets where the ions near the interface end up, and so the interface's dipole. Melting eight pairs again in r²SCAN moved their mean barriers by up to 0.7 eV, and the standard errors leave that out.", "A stack has a gap if r²SCAN gives it over 0.3 eV at its one k-point. The others are averaged in, and the mean is unsound if they are the majority.", "By our own rule, a cell is partly crystallised if its cations' strongest Bragg peak is over half a perfect crystal's. Glassy ones have 0.15 to 0.4 of it, and some lie between.", "The hybrid's gaps of these glasses can miss those of real films by about 2 eV either way. Silica's is 9.9 eV against a measured 8.9 (Afanas'ev and Stesmans, 2000)."], "against_photoemission": "This very pair wasn't compared. In the check's Y₂O₃ on Si, the insulator's conduction edge over the channel's valence edge is 0.13 eV below the median of 2 series of measurements (whose values span 0.4 eV), and the barrier for holes is 0.14 eV below the median of 2 series of measurements (whose values span 0.8 eV). This design may miss by another amount.", "this_stack": {"electron_barrier_ev": 1.527, "hole_barrier_ev": 3.034, "r2scan_gap_at_one_k_point_ev": 1.247}, "mean_of_all_stacks": {"electron_barrier_ev": 1.651, "hole_barrier_ev": 2.909, "percent_with_a_gap": 100.0}, "partly_crystallised": false, "strongest_bragg_peak_of_the_cations": 0.349, "mean_atom_of_the_channel_faces": {"bonds_to_insulator_anions": 2.0, "bonds_to_insulator_cations": 0.0, "bonds_along_the_face": 0.0, "share_with_under_four_bonds": 0.0}, "largest_force_left_ev_angstrom": 0.104, "quench_ps": 13.8, "structure_from_learned_potential": {"lattice_angstrom": [[10.88, 0.0, 0.0], [0.0, 10.88, 0.0], [0.0, 0.0, 31.57]], "sites_fractional": [["Si", 0.0237, 0.0347, 0.4348], ["Si", 0.2302, 0.2399, 0.4261], ["Si", 0.9791, 0.4792, 0.43], ["Si", 0.274, 0.7801, 0.4341], ["Si", 0.4875, 0.9824, 0.4315], ["Si", 0.7638, 0.2812, 0.4387], ["Si", 0.5149, 0.5367, 0.4304], ["Si", 0.7315, 0.7358, 0.4328], ["Si", 0.116, 0.3746, 0.3843], ["Si", 0.378, 0.1252, 0.3888], ["Si", 0.1236, 0.8818, 0.3923], ["Si", 0.3719, 0.6362, 0.3871], ["Si", 0.6229, 0.3816, 0.3922], ["Si", 0.8713, 0.1328, 0.3917], ["Si", 0.6245, 0.8738, 0.3874], ["Si", 0.8713, 0.625, 0.3898], ["Si", 0.9941, 0.2469, 0.3435], ["Si", 0.25, 0.0001, 0.3458], ["Si", 0.0001, 0.7524, 0.3476], ["Si", 0.2499, 0.5017, 0.3451], ["Si", 0.502, 0.2532, 0.3467], ["Si", 0.752, 0.0022, 0.3463], ["Si", 0.5008, 0.7517, 0.3433], ["Si", 0.7485, 0.5002, 0.3457], ["Si", 0.125, 0.125, 0.3015], ["Si", 0.375, 0.375, 0.3015], ["Si", 0.125, 0.625, 0.3015], ["Si", 0.375, 0.875, 0.3015], ["Si", 0.625, 0.125, 0.3015], ["Si", 0.875, 0.375, 0.3015], ["Si", 0.625, 0.625, 0.3015], ["Si", 0.875, 0.875, 0.3015], ["Si", 0.0, 0.0, 0.2585], ["Si", 0.25, 0.25, 0.2585], ["Si", 0.0, 0.5, 0.2585], ["Si", 0.25, 0.75, 0.2585], ["Si", 0.5, 0.0, 0.2585], ["Si", 0.75, 0.25, 0.2585], ["Si", 0.5, 0.5, 0.2585], ["Si", 0.75, 0.75, 0.2585], ["Si", 0.125, 0.375, 0.2154], ["Si", 0.375, 0.125, 0.2154], ["Si", 0.125, 0.875, 0.2154], ["Si", 0.375, 0.625, 0.2154], ["Si", 0.625, 0.375, 0.2154], ["Si", 0.875, 0.125, 0.2154], ["Si", 0.625, 0.875, 0.2154], ["Si", 0.875, 0.625, 0.2154], ["Si", 0.0, 0.25, 0.1723], ["Si", 0.25, 0.0, 0.1723], ["Si", 0.0, 0.75, 0.1723], ["Si", 0.25, 0.5, 0.1723], ["Si", 0.5, 0.25, 0.1723], ["Si", 0.75, 0.0, 0.1723], ["Si", 0.5, 0.75, 0.1723], ["Si", 0.75, 0.5, 0.1723], ["Si", 0.125, 0.125, 0.1292], ["Si", 0.375, 0.375, 0.1292], ["Si", 0.125, 0.625, 0.1292], ["Si", 0.375, 0.875, 0.1292], ["Si", 0.625, 0.125, 0.1292], ["Si", 0.875, 0.375, 0.1292], ["Si", 0.625, 0.625, 0.1292], ["Si", 0.875, 0.875, 0.1292], ["Si", 0.9983, 0.9987, 0.0849], ["Si", 0.2482, 0.251, 0.0844], ["Si", 0.0035, 0.4942, 0.0838], ["Si", 0.2553, 0.7436, 0.0891], ["Si", 0.5042, 0.9945, 0.0856], ["Si", 0.759, 0.2419, 0.0877], ["Si", 0.5038, 0.4969, 0.0854], ["Si", 0.7513, 0.7474, 0.0827], ["Si", 0.1217, 0.3642, 0.0362], ["Si", 0.3744, 0.1193, 0.0446], ["Si", 0.1221, 0.8572, 0.0483], ["Si", 0.3749, 0.6246, 0.0432], ["Si", 0.6391, 0.3674, 0.0462], ["Si", 0.873, 0.1207, 0.0389], ["Si", 0.624, 0.871, 0.0376], ["Si", 0.8787, 0.6181, 0.0398], ["Si", 0.9732, 0.2551, 0.9891], ["Si", 0.255, 0.9717, 0.0085], ["Si", 0.0236, 0.7269, 0.9981], ["Si", 0.2307, 0.5209, 0.9999], ["Si", 0.5261, 0.2256, 0.0065], ["Si", 0.7258, 0.0191, 0.994], ["Si", 0.4718, 0.7676, 0.9956], ["Si", 0.7753, 0.4698, 0.9981], ["O", 0.9884, 0.7995, 0.5613], ["Y", 0.3683, 0.0974, 0.613], ["O", 0.1775, 0.0074, 0.9669], ["O", 0.5016, 0.9325, 0.8796], ["O", 0.7158, 0.476, 0.7104], ["Y", 0.7232, 0.5071, 0.7847], ["O", 0.263, 0.7005, 0.6975], ["Y", 0.3221, 0.9462, 0.9173], ["O", 0.9581, 0.0008, 0.4786], ["O", 0.5397, 0.577, 0.8056], ["Y", 0.7593, 0.0199, 0.4888], ["O", 0.8229, 0.6826, 0.7611], ["O", 0.8777, 0.3704, 0.9791], ["O", 0.0324, 0.1805, 0.559], ["Y", 0.7104, 0.6963, 0.6952], ["Y", 0.0497, 0.1533, 0.687], ["Y", 0.0199, 0.7058, 0.7396], ["O", 0.1976, 0.7902, 0.6111], ["O", 0.1786, 0.3877, 0.5461], ["Y", 0.9127, 0.0236, 0.801], ["O", 0.8951, 0.9157, 0.8651], ["O", 0.1742, 0.0284, 0.7219], ["Y", 0.7361, 0.537, 0.5954], ["Y", 0.5513, 0.043, 0.6923], ["O", 0.5213, 0.6956, 0.7131], ["O", 0.7529, 0.3272, 0.5836], ["Ga", 0.8791, 0.9428, 0.6847], ["Y", 0.3337, 0.4387, 0.5911], ["Y", 0.7664, 0.1844, 0.6308], ["O", 0.4882, 0.1933, 0.8342], ["Y", 0.2369, 0.5097, 0.4932], ["O", 0.2752, 0.3116, 0.4684], ["Y", 0.5191, 0.2203, 0.904], ["O", 0.3296, 0.6006, 0.5502], ["Y", 0.03, 0.6657, 0.6172], ["O", 0.0008, 0.818, 0.6787], ["O", 0.2965, 0.7588, 0.8898], ["O", 0.9282, 0.5401, 0.5749], ["O", 0.7023, 0.0342, 0.8127], ["O", 0.6207, 0.6385, 0.4503], ["O", 0.5927, 0.0978, 0.5965], ["O", 0.8521, 0.5984, 0.6528], ["O", 0.5012, 0.7071, 0.95], ["O", 0.4264, 0.9188, 0.6485], ["O", 0.3794, 0.8842, 0.4455], ["O", 0.125, 0.6206, 0.9812], ["Y", 0.4868, 0.708, 0.8603], ["Y", 0.2147, 0.8916, 0.675], ["Y", 0.9059, 0.3211, 0.8791], ["O", 0.301, 0.493, 0.9557], ["Y", 0.525, 0.6325, 0.5255], ["O", 0.0677, 0.6633, 0.8551], ["Y", 0.3833, 0.6455, 0.7614], ["O", 0.9847, 0.8002, 0.9567], ["Ga", 0.842, 0.7848, 0.5335], ["O", 0.1769, 0.6142, 0.7697], ["O", 0.7878, 0.8065, 0.4745], ["O", 0.7127, 0.6863, 0.5488], ["O", 0.6382, 0.3276, 0.785], ["O", 0.367, 0.8794, 0.9866], ["O", 0.5641, 0.0252, 0.4722], ["O", 0.9094, 0.048, 0.729], ["Y", 0.2758, 0.8092, 0.5477], ["Y", 0.194, 0.5821, 0.9015], ["O", 0.4637, 0.0689, 0.7496], ["O", 0.473, 0.8131, 0.5555], ["Y", 0.5898, 0.2704, 0.5481], ["O", 0.1463, 0.4874, 0.6285], ["O", 0.0953, 0.3967, 0.8805], ["O", 0.1465, 0.9713, 0.8815], ["O", 0.6143, 0.1208, 0.9814], ["Ga", 0.6579, 0.1988, 0.821], ["O", 0.4151, 0.195, 0.6716], ["Y", 0.1886, 0.1746, 0.8587], ["O", 0.4444, 0.5073, 0.4745], ["Y", 0.2845, 0.1688, 0.752], ["O", 0.8744, 0.3804, 0.4469], ["O", 0.7161, 0.902, 0.6749], ["O", 0.3384, 0.1414, 0.9038], ["Y", 0.2068, 0.196, 0.524], ["O", 0.9216, 0.3163, 0.6552], ["O", 0.7711, 0.9384, 0.5504], ["Y", 0.6208, 0.8785, 0.5949], ["O", 0.303, 0.5387, 0.8438], ["O", 0.2435, 0.723, 0.4803], ["O", 0.243, 0.3037, 0.8072], ["O", 0.3842, 0.2478, 0.565], ["O", 0.4816, 0.3076, 0.967], ["O", 0.0087, 0.5103, 0.7174], ["Y", 0.8839, 0.7208, 0.837], ["O", 0.9886, 0.1922, 0.9424], ["Y", 0.1861, 0.8301, 0.8317], ["Y", 0.1186, 0.4696, 0.8151], ["O", 0.5496, 0.4649, 0.5633], ["O", 0.877, 0.4803, 0.8302], ["O", 0.3896, 0.4332, 0.7443], ["O", 0.7153, 0.2297, 0.4847], ["O", 0.2638, 0.0396, 0.8107], ["O", 0.2381, 0.0104, 0.5523], ["O", 0.6612, 0.2082, 0.6854], ["O", 0.4075, 0.4849, 0.655], ["Y", 0.7044, 0.9401, 0.8823], ["O", 0.7813, 0.9797, 0.9483], ["O", 0.056, 0.5324, 0.4684], ["O", 0.9143, 0.0458, 0.6381], ["O", 0.6903, 0.7515, 0.8603], ["O", 0.6169, 0.6924, 0.6297], ["O", 0.1361, 0.134, 0.4487], ["Y", 0.459, 0.9957, 0.8123], ["O", 0.7194, 0.2109, 0.8767], ["O", 0.1643, 0.2898, 0.7134], ["O", 0.0111, 0.842, 0.7926], ["O", 0.7018, 0.5163, 0.9577], ["O", 0.9833, 0.1809, 0.8376], ["O", 0.1714, 0.063, 0.6359], ["Ga", 0.8767, 0.4556, 0.6869], ["Y", 0.996, 0.9789, 0.9273], ["Y", 0.4343, 0.3963, 0.8189], ["O", 0.3888, 0.8002, 0.807], ["Y", 0.0458, 0.9979, 0.5847], ["O", 0.5068, 0.4159, 0.8864], ["Y", 0.5269, 0.3605, 0.6991], ["Y", 0.4256, 0.6918, 0.6538], ["Y", 0.5076, 0.4989, 0.947], ["Y", 0.0111, 0.369, 0.5875], ["Y", 0.2093, 0.4743, 0.6984]]}, "structure_after_r2scan": {"lattice_angstrom": [[10.88, 0.0, 0.0], [0.0, 10.88, 0.0], [0.0, 0.0, 31.57]], "sites_fractional": [["Si", 0.025, 0.0346, 0.4347], ["Si", 0.2308, 0.2404, 0.4251], ["Si", 0.98, 0.4804, 0.43], ["Si", 0.2768, 0.7811, 0.4331], ["Si", 0.4883, 0.9833, 0.4312], ["Si", 0.7664, 0.283, 0.438], ["Si", 0.5173, 0.5374, 0.4297], ["Si", 0.732, 0.7365, 0.4316], ["Si", 0.1165, 0.3761, 0.3842], ["Si", 0.3786, 0.1261, 0.3886], ["Si", 0.125, 0.8825, 0.3923], ["Si", 0.3736, 0.6364, 0.3868], ["Si", 0.6246, 0.382, 0.392], ["Si", 0.8728, 0.1336, 0.3919], ["Si", 0.625, 0.8753, 0.3871], ["Si", 0.873, 0.626, 0.3896], ["Si", 0.9952, 0.2478, 0.3434], ["Si", 0.2507, 0.0006, 0.3455], ["Si", 0.0016, 0.7532, 0.3472], ["Si", 0.2506, 0.502, 0.3448], ["Si", 0.5029, 0.2536, 0.3463], ["Si", 0.7532, 0.0032, 0.3461], ["Si", 0.5019, 0.7525, 0.343], ["Si", 0.7498, 0.5011, 0.3455], ["Si", 0.125, 0.125, 0.3015], ["Si", 0.375, 0.375, 0.3015], ["Si", 0.125, 0.625, 0.3015], ["Si", 0.375, 0.875, 0.3015], ["Si", 0.625, 0.125, 0.3015], ["Si", 0.875, 0.375, 0.3015], ["Si", 0.625, 0.625, 0.3015], ["Si", 0.875, 0.875, 0.3015], ["Si", 0.0, 0.0, 0.2585], ["Si", 0.25, 0.25, 0.2585], ["Si", 0.0, 0.5, 0.2585], ["Si", 0.25, 0.75, 0.2585], ["Si", 0.5, 0.0, 0.2585], ["Si", 0.75, 0.25, 0.2585], ["Si", 0.5, 0.5, 0.2585], ["Si", 0.75, 0.75, 0.2585], ["Si", 0.125, 0.375, 0.2154], ["Si", 0.375, 0.125, 0.2154], ["Si", 0.125, 0.875, 0.2154], ["Si", 0.375, 0.625, 0.2154], ["Si", 0.625, 0.375, 0.2154], ["Si", 0.875, 0.125, 0.2154], ["Si", 0.625, 0.875, 0.2154], ["Si", 0.875, 0.625, 0.2154], ["Si", 0.0, 0.25, 0.1723], ["Si", 0.25, 0.0, 0.1723], ["Si", 0.0, 0.75, 0.1723], ["Si", 0.25, 0.5, 0.1723], ["Si", 0.5, 0.25, 0.1723], ["Si", 0.75, 0.0, 0.1723], ["Si", 0.5, 0.75, 0.1723], ["Si", 0.75, 0.5, 0.1723], ["Si", 0.125, 0.125, 0.1292], ["Si", 0.375, 0.375, 0.1292], ["Si", 0.125, 0.625, 0.1292], ["Si", 0.375, 0.875, 0.1292], ["Si", 0.625, 0.125, 0.1292], ["Si", 0.875, 0.375, 0.1292], ["Si", 0.625, 0.625, 0.1292], ["Si", 0.875, 0.875, 0.1292], ["Si", 0.9975, 0.9999, 0.0851], ["Si", 0.2471, 0.2523, 0.0843], ["Si", 0.0019, 0.4958, 0.0837], ["Si", 0.2534, 0.746, 0.0891], ["Si", 0.5019, 0.997, 0.0854], ["Si", 0.7579, 0.2431, 0.0874], ["Si", 0.5024, 0.4982, 0.0856], ["Si", 0.7501, 0.7491, 0.0831], ["Si", 0.1204, 0.3666, 0.036], ["Si", 0.3725, 0.1223, 0.0437], ["Si", 0.1221, 0.8618, 0.048], ["Si", 0.3735, 0.6262, 0.0435], ["Si", 0.6365, 0.3696, 0.0464], ["Si", 0.8727, 0.1212, 0.0384], ["Si", 0.6233, 0.8738, 0.038], ["Si", 0.8767, 0.6215, 0.04], ["Si", 0.9709, 0.2578, 0.9895], ["Si", 0.2541, 0.9749, 0.0071], ["Si", 0.0223, 0.7317, 0.9988], ["Si", 0.2278, 0.525, 0.0003], ["Si", 0.5248, 0.2292, 0.0061], ["Si", 0.7243, 0.0215, 0.9939], ["Si", 0.4706, 0.7709, 0.9971], ["Si", 0.7728, 0.4721, 0.9989], ["O", 0.9878, 0.8003, 0.5604], ["Y", 0.3703, 0.0939, 0.6114], ["O", 0.179, 0.0074, 0.9645], ["O", 0.501, 0.92, 0.877], ["O", 0.7194, 0.4742, 0.708], ["Y", 0.7249, 0.5046, 0.7816], ["O", 0.261, 0.6923, 0.695], ["Y", 0.3222, 0.9381, 0.915], ["O", 0.962, 0.0002, 0.4792], ["O", 0.5406, 0.5738, 0.8019], ["Y", 0.7614, 0.0222, 0.4866], ["O", 0.8208, 0.6805, 0.7579], ["O", 0.876, 0.3737, 0.9803], ["O", 0.0351, 0.1818, 0.5582], ["Y", 0.7095, 0.6944, 0.6934], ["Y", 0.0517, 0.1492, 0.6847], ["Y", 0.0177, 0.708, 0.7373], ["O", 0.2003, 0.7882, 0.609], ["O", 0.1815, 0.3874, 0.5444], ["Y", 0.9104, 0.0187, 0.8009], ["O", 0.8918, 0.9114, 0.8647], ["O", 0.1762, 0.0248, 0.7195], ["Y", 0.7382, 0.5376, 0.5941], ["Y", 0.5526, 0.0425, 0.69], ["O", 0.5198, 0.6936, 0.7104], ["O", 0.7501, 0.3274, 0.5829], ["Ga", 0.8795, 0.9416, 0.6823], ["Y", 0.337, 0.4378, 0.5884], ["Y", 0.768, 0.1838, 0.6292], ["O", 0.4887, 0.1951, 0.833], ["Y", 0.2389, 0.5099, 0.4914], ["O", 0.2779, 0.312, 0.4673], ["Y", 0.5179, 0.2291, 0.9025], ["O", 0.332, 0.6015, 0.5489], ["Y", 0.032, 0.6659, 0.6148], ["O", 0.002, 0.8179, 0.6761], ["O", 0.2995, 0.7489, 0.8875], ["O", 0.929, 0.5402, 0.5733], ["O", 0.7024, 0.0358, 0.8147], ["O", 0.6222, 0.6398, 0.4501], ["O", 0.5931, 0.0929, 0.5975], ["O", 0.8565, 0.5984, 0.6517], ["O", 0.5029, 0.7117, 0.9515], ["O", 0.4253, 0.9158, 0.6484], ["O", 0.3817, 0.8843, 0.4464], ["O", 0.1226, 0.6249, 0.9822], ["Y", 0.4871, 0.7018, 0.8567], ["Y", 0.2163, 0.8881, 0.6725], ["Y", 0.9097, 0.3197, 0.8767], ["O", 0.2975, 0.4951, 0.956], ["Y", 0.5269, 0.6344, 0.5245], ["O", 0.066, 0.6594, 0.8563], ["Y", 0.3809, 0.6455, 0.7586], ["O", 0.9824, 0.8068, 0.9577], ["Ga", 0.8437, 0.7882, 0.5312], ["O", 0.173, 0.6382, 0.7732], ["O", 0.7895, 0.8073, 0.4732], ["O", 0.7139, 0.6925, 0.5491], ["O", 0.6329, 0.3269, 0.7812], ["O", 0.3671, 0.8822, 0.9863], ["O", 0.5645, 0.027, 0.4721], ["O", 0.91, 0.0427, 0.7277], ["Y", 0.2773, 0.8095, 0.5453], ["Y", 0.1988, 0.5712, 0.8983], ["O", 0.4696, 0.0666, 0.7482], ["O", 0.4735, 0.8121, 0.5563], ["Y", 0.5907, 0.2715, 0.5461], ["O", 0.148, 0.4858, 0.6256], ["O", 0.0999, 0.3935, 0.8761], ["O", 0.1483, 0.9646, 0.8789], ["O", 0.6145, 0.1248, 0.9819], ["Ga", 0.6572, 0.2017, 0.8192], ["O", 0.4152, 0.1923, 0.6711], ["Y", 0.1927, 0.1698, 0.8555], ["O", 0.4474, 0.5074, 0.474], ["Y", 0.2881, 0.1654, 0.7487], ["O", 0.8763, 0.3818, 0.4479], ["O", 0.7169, 0.8996, 0.6723], ["O", 0.3443, 0.134, 0.9007], ["Y", 0.2084, 0.1957, 0.5225], ["O", 0.9242, 0.3168, 0.6536], ["O", 0.7734, 0.9424, 0.5485], ["Y", 0.6266, 0.8765, 0.5934], ["O", 0.301, 0.5385, 0.8382], ["O", 0.2437, 0.7226, 0.4792], ["O", 0.2432, 0.3016, 0.8037], ["O", 0.3872, 0.2464, 0.564], ["O", 0.4802, 0.3105, 0.9662], ["O", 0.0151, 0.5088, 0.7176], ["Y", 0.8851, 0.7162, 0.8361], ["O", 0.9859, 0.196, 0.9424], ["Y", 0.1863, 0.8144, 0.8287], ["Y", 0.1184, 0.4703, 0.8108], ["O", 0.5518, 0.4657, 0.5614], ["O", 0.8826, 0.4778, 0.8258], ["O", 0.3853, 0.4353, 0.7417], ["O", 0.7166, 0.2317, 0.4842], ["O", 0.2669, 0.0398, 0.8077], ["O", 0.2394, 0.0103, 0.5508], ["O", 0.6621, 0.2091, 0.6833], ["O", 0.4081, 0.4819, 0.6526], ["Y", 0.7019, 0.928, 0.8828], ["O", 0.7771, 0.9817, 0.9476], ["O", 0.0564, 0.5342, 0.4687], ["O", 0.9159, 0.0449, 0.6362], ["O", 0.6917, 0.7424, 0.859], ["O", 0.6182, 0.6879, 0.6284], ["O", 0.1369, 0.1352, 0.4484], ["Y", 0.4594, 0.995, 0.8114], ["O", 0.7171, 0.2332, 0.8739], ["O", 0.1672, 0.2861, 0.7098], ["O", 0.0049, 0.8376, 0.7924], ["O", 0.6992, 0.5187, 0.9584], ["O", 0.9841, 0.1729, 0.8381], ["O", 0.1732, 0.0594, 0.6339], ["Ga", 0.8828, 0.4563, 0.6856], ["Y", 0.997, 0.9808, 0.9254], ["Y", 0.4327, 0.3957, 0.8155], ["O", 0.3907, 0.7986, 0.8044], ["Y", 0.0466, 0.9976, 0.5819], ["O", 0.4945, 0.4261, 0.8859], ["Y", 0.5286, 0.3592, 0.6978], ["Y", 0.4258, 0.6905, 0.6505], ["Y", 0.5052, 0.5049, 0.9477], ["Y", 0.0135, 0.3694, 0.5853], ["Y", 0.2137, 0.4697, 0.6934]]}, "definitions": "The barrier for holes is the channel's valence edge less the insulator's, and that for electrons is the insulator's conduction edge less the channel's. By our own rule, the glass's valence edge passes over one filled level for every 20 anions, which in oxides usually puts it 0.2 to 0.7 eV under the highest, and with nitrogen can put it further. Its conduction edge passes over up to as many empty levels that are spread over fewer than ten atoms.", "run_times": ["r²SCAN and HSE06 on the channel's crystal in our DFT code (8 atoms): 26 s on 16 vCPUs (Intel Xeon).", "melt, quench and vibrations of the glass with PET-MAD, 6 runs (100 atoms): 735 to 2,559 s each on 4 vCPUs (AMD EPYC, Intel Xeon).", "r²SCAN relaxation of the glass in our DFT code, 6 runs (100 atoms): 115 to 402 s each on 16 vCPUs (AMD EPYC, Intel Xeon).", "levels of the glass in our DFT code, once with HSE06 and twice with dielectric-dependent PBE0, 6 runs (100 atoms): 218 to 368 s each on 16 vCPUs (AMD EPYC).", "melt and quench of the insulator on the channel with PET-MAD, 10 runs (214 atoms): 876 to 2,015 s each on 16 vCPUs (AMD EPYC).", "r²SCAN relaxation of the stack in our DFT code, 10 runs (214 atoms): 129 to 292 s each on 16 vCPUs (AMD EPYC, Intel Xeon)."]}